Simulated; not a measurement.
{"property": "capture of carriers at a defect's level", "host": "4H-SiC", "formula": "SiC", "space_group": "P6_3mc", "defect": "C on a site of Si next to Cl on a site of C", "symbol": "C_Si–Cl_C", "level": "(+2/+1)", "lies_on": "the hexagonal site of C and the quasi-cubic site of Si", "series": ["Capture at the levels of C_Si–Cl_C in 4H-SiC", "Capture at the (+2/+1) level of C_Si in 4H-SiC, alone and with a neighbouring defect", "Capture at the (+2/+1) level of Cl_C in 4H-SiC, alone and with a neighbouring defect"], "method": "Every value is calculated by DFT, and not measured, in our plane-wave PAW DFT code. Each is under its method's name: the screened hybrid HSE06; DD-r²SCAN, which is r²SCAN with a share of 1/ε∞ = 0.151 of unscreened exact exchange; the middle-range hybrid HISS; or plain r²SCAN, whose gap is too narrow. The cell has 160 sites, on r²SCAN's lattice, with a shifted 2×2×2 k-mesh and smooth cutoffs centred on 390 eV (HSE06, DD-r²SCAN, HISS and r²SCAN). Each charge's start came from a search of many sites, shapes and spins in r²SCAN and HSE06, on an earlier build. HSE06 relaxed those starts. To find two states that a downhill path joins, one charge's structure is then given the other charge and relaxed. Each method relaxed both states at those spins, and followed each along the line through the minima, with closed shells kept unpolarised. Lower electronic states were searched for at both minima's structures, and not at the other points. The points take a looser SCF tolerance than the default, which moved a test's energy by under 0.2 meV. Where the carrier leaves its orbital on the defect, the difference of the two curves is extended as a straight line. Levels have Kumagai and Oba's correction (Phys. Rev. B 89, 195205), and count from that method's own band edges. The ions beyond the cell are added, as a second vibration that a point charge displaces, to the relaxation energies, Huang–Rhys factors, light, barriers and cross-sections. Cross-sections follow Alkauskas, Yan and Van de Walle (Phys. Rev. B 90, 075202), on each method's anharmonic curves. All take HSE06's electron–phonon coupling with the bands within 26 meV of the edge, uncorrected for the cell's charge, and a point charge's Sommerfeld factor at HSE06's harmonic mean mass. That analysis is by our own code. There is no spin–orbit coupling, dispersion term, vibrational entropy or narrowing of the gap by vibrations.", "lab_check": {"result": "This kind missed most of the marks that were set before it was compared with measurements. Only its levels passed. The figures are HSE06's, mostly for Si, Ge and GaN, and no gate oxide or silicon nitride was checked.", "levels": "Passed in HSE06 and DD-r²SCAN, and missed in the other two. 55 of 57 were found, and missed by 0.13 eV on average (10% of the gap), and by up to 0.67. DD-r²SCAN's missed by 0.13, HISS's by 0.18 and r²SCAN's by 0.28. Differences within a host missed by 0.14 eV, which is 90% of their mean size, though those over 0.2 eV had the right sign in 93% of pairs. The only three in oxides (Ga₂O₃ and ZnO) were all about 0.4 eV too shallow (34 to 71% of their depth). HSE06's gaps of GaN and AlN are 8% too narrow, and the other hybrids' 5 to 16% too wide. Oxides' gaps may be further off.", "relaxation_energies": "Missed. 20 were too large by 0.17 eV on average (53% of the measured mean), as an offset and not a factor, and the other hybrids' were larger still. In GaN about 0.07 eV of that comes from how the measured ones are defined. Changes within a host were good to 28%, and those over 0.1 eV had the right sign in 96% of pairs. Ten phonon energies were 37% too low, largely as they leave out the ions beyond the cell.", "light": "Missed. All 16 energies were too low, by 0.45 eV on average (17%; DD-r²SCAN's missed by 12% and HISS's by 11%) and by up to 1.3 in ZnO, though changes over 0.2 eV within a host all had the right sign. Ten widths in GaN were within 11% on average, but their order was unreliable.", "cross_sections": "Missed badly. 30 of 44 got a value. The 16 that release under three times their relaxation energy were off by a median factor of 10, and by up to 10⁵. The other 14 were off by a median factor of about 6,000, and by up to 10¹⁰ or more, nearly all too low, as were all 7 at attractive centres.", "barriers": "Missed. The cross-sections' own had a value for only 11, which missed by 0.02 eV on average, or as much as their size. Of the 16 classical barriers on the curves, 8 were under 0.1 eV, and the rest were 0.12 to 2.3 eV. So a high barrier or a small cross-section here doesn't show that the real capture is slow."}, "known_error": "A random sample, of 69 levels of 25 defects, was repeated in HSE06 in a cell about twice as large, at one k-point. In gaps over 2 eV the levels moved by 0.3% of the gap on average, the relaxation energies by 1.5% of their mean and the barriers by 5% of theirs. In narrower gaps those were 1.3%, 7% and 27%, the last mostly in a few cases. Cross-sections typically moved under twofold, but at worst by over 10⁵ (in Ge). By the later, fuller set of those repeats, about one in nine distances between the minima, and one in seven Huang–Rhys factors, moved by 10% or more. Searching 26 crossings in all coordinates changed their barriers by about 20% of their mean, and lowered 5 by over 0.1 eV. In a small cell, VASP's HSE06 repeated 172 sums of the two relaxation energies to 0.3% of their mean in the wider gaps, and to 0.5% in the narrower. In one more it ended in another electronic state, and was 55% higher. A barrier that rests on an extended curve is rough. Searching 61 defects again, with three times the random moves, found a lower state at 7 of their 183 stable charges (4%).", "definitions": "Q is the mass-weighted distance along the straight line from the higher charge's minimum (x = 0) to the lower's (x = 1). A charge's relaxation energy is its energy at the other's structure above its own minimum. Its phonon energy is from the cell's curvature along Q about that minimum, and its Huang–Rhys factor counts the phonons in its relaxation. A barrier on the curves is the least classical energy at which the two states meet, with the carrier at its band's edge. Tunnelling or a crossing off the line can make a real activation energy far lower, and a repulsive centre's field adds to it. Marcus's is (released − λ)²/4λ, for the mean relaxation energy λ, where the two are within twofold. A capture is inverted if it releases more than the final charge's relaxation energy. Light's energies are vertical ones, between the level and that band's edge. They're given where they lie in the gap and both charges keep the carrier on the defect, and don't show that it glows. A width is at half height, for a Gaussian. It takes one vibration along the line for all those in the cell, and so is narrower than they would give wherever soft and stiff ones both take part. A cross-section is for direct capture by many phonons alone, into one final structure, and is the coefficient over √(3kT/m), with the density-of-states mass. It leaves out capture through excited or hydrogen-like states, other vibrations, Auger capture and light, so a real one can be far larger. The carrier is taken to be in its band, though many oxides trap holes by themselves. A host's atom between the sites, with an empty site beside it, has sometimes just swung aside by about 1 Å, with its bonds whole. A small v is a vacancy.", "notes_with_values_in_HSE06_unless_they_name_another_method": ["Some of these results are doubtful; see the notes after them."], "band_gap_eV": {"HSE06": 3.14, "DD-r²SCAN": 3.5, "HISS": 3.68, "r²SCAN": 2.61}, "level_above_valence_band_eV": {"HSE06": 1.98, "DD-r²SCAN": 2.2, "HISS": 2.41, "r²SCAN": 1.61}, "distance_between_the_minima_u½Å": {"HSE06": 1.1, "DD-r²SCAN": 1.19, "HISS": 1.19, "r²SCAN": 1.1}, "longest_move_of_an_atom_Å": {"HSE06": 0.21, "DD-r²SCAN": 0.22, "HISS": 0.22, "r²SCAN": 0.21}, "part_of_each_relaxation_energy_from_ions_beyond_the_cell_eV": 0.09, "states": [{"charge": 2, "net_spin_μB": 1, "structure_in_HSE06": "One Cl lies on a 4-fold site of C, with 3 Si at 2.22 to 2.23 Å and 1 C at 2.52 Å. One C lies 0.62 Å from a 4-fold site of Si, with 3 C at 1.56 to 1.57 Å. Those two atoms are 2.52 Å apart.", "relaxation_energy_eV": {"HSE06": 0.67, "DD-r²SCAN": 0.77, "HISS": 0.82, "r²SCAN": 0.64}, "phonon_energy_meV": {"HSE06": 61, "DD-r²SCAN": 61, "HISS": 63, "r²SCAN": 60}, "Huang_Rhys_factor": {"HSE06": 10.0, "DD-r²SCAN": 12.0, "HISS": 12.0, "r²SCAN": 9.9}}, {"charge": 1, "net_spin_μB": 0, "structure_in_HSE06": "One Cl lies on a 4-fold site of C, with 3 Si at 2.24 Å and 1 C at 2.65 Å. One C lies 0.82 Å from a 4-fold site of Si, with 3 C at 1.61 Å. Those two atoms are 2.65 Å apart.", "relaxation_energy_eV": {"HSE06": 0.41, "DD-r²SCAN": 0.47, "HISS": 0.52, "r²SCAN": 0.37}, "phonon_energy_meV": {"HSE06": 54, "DD-r²SCAN": 56, "HISS": 58, "r²SCAN": 51}, "Huang_Rhys_factor": {"HSE06": 6.8, "DD-r²SCAN": 7.6, "HISS": 8.2, "r²SCAN": 6.4}}], "electron_capture": {"reaction": "C_Si–Cl_C(+2) + e⁻ → C_Si–Cl_C(+1)", "centre": "attractive", "energy_released_eV": {"HSE06": 1.16, "DD-r²SCAN": 1.31, "HISS": 1.27, "r²SCAN": 1.0}, "barrier_on_the_curves_eV": {"HSE06": "not found, as the level stops moving", "DD-r²SCAN": "not found, as the level stops moving", "HISS": "not found, as the level stops moving", "r²SCAN": "not found, as the level stops moving"}, "Marcus's_barrier_eV": {"HSE06": 0.18, "DD-r²SCAN": 0.19, "HISS": 0.13, "r²SCAN": 0.12}, "emitted_light_eV": {"HSE06": 0.75, "DD-r²SCAN": 0.83, "HISS": 0.74, "r²SCAN": 0.63}, "its_width_at_0_K_eV": {"HSE06": 0.34, "DD-r²SCAN": 0.35, "HISS": 0.37, "r²SCAN": 0.32}, "absorbed_light_that_frees_the_carrier_eV": {"HSE06": 1.83, "DD-r²SCAN": 2.07, "HISS": 2.09, "r²SCAN": 1.65}, "no_cross_section": "The curves give none."}, "hole_capture": {"reaction": "C_Si–Cl_C(+1) + h⁺ → C_Si–Cl_C(+2)", "centre": "repulsive", "energy_released_eV": {"HSE06": 1.98, "DD-r²SCAN": 2.2, "HISS": 2.41, "r²SCAN": 1.61}, "Marcus's_barrier_eV": {"HSE06": 0.96, "DD-r²SCAN": 1.0, "HISS": 1.13, "r²SCAN": 0.59}, "emitted_light_eV": {"HSE06": 1.31, "DD-r²SCAN": 1.43, "HISS": 1.59, "r²SCAN": 0.96}, "its_width_at_0_K_eV": {"HSE06": 0.56, "DD-r²SCAN": 0.6, "HISS": 0.62, "r²SCAN": 0.56}, "absorbed_light_that_frees_the_carrier_eV": {"HSE06": 2.39, "DD-r²SCAN": 2.67, "HISS": 2.94, "r²SCAN": 1.98}, "direct_multiphonon_cross_section_at_300_K_cm²": {"HSE06": 9.7e-23, "DD-r²SCAN": 5e-23, "HISS": 1.3e-23, "r²SCAN": 3e-21}, "its_range_among_the_hybrids_in_decades": 0.9, "in_HSE06": {"coupling_eV_per_u½Å": 0.0057, "coupling_taken_at": "C_Si–Cl_C(+2)", "Sommerfeld_factor_at_300_K": 0.0028, "coefficient_at_300_K_cm³_per_s": 8.8e-16, "cross_section_cm²": {"150 K": 6.8e-24, "450 K": 6.4e-22}, "its_activation_energy_near_300_K_eV": 0.11}}, "agreement_between_methods": {"the_level_lies": {"in the gap's upper half": "HSE06, DD-r²SCAN, HISS and r²SCAN"}, "the_electron's_capture_is": {"inverted": "HSE06, DD-r²SCAN, HISS and r²SCAN"}, "the_hole's_capture_is": {"inverted": "HSE06, DD-r²SCAN, HISS and r²SCAN"}, "range_of_λ_among_the_hybrids_as_percent_of_its_mean": 21}, "atoms_in_HSE06": {"orbital_that_takes_the_carrier": "By Löwdin's projections at x = 0.5 and one k-point, which can make like atoms differ, it has 46% on C1 (mostly p), and 5% on the half of the atoms that is furthest from the defect.", "bonds_and_near_distances_that_change_most_Å_from_+2_to_+1": ["C5–Si4 1.885 → 1.936", "Si5–C7 1.896 → 1.945", "C2–C1 1.565 → 1.609", "C3–C1 1.565 → 1.609", "C6–Si6 1.885 → 1.928", "C4–C1 1.569 → 1.607"], "columns": "atom | place at x = 0, in Å from the defect's middle | move to x = 1, in Å | moments at x = 0 and 1, in μB | Bader charges likewise", "nearest_atoms": ["Cl1 | 0.00 1.19 -0.42 | 0.00 -0.07 0.03 | 0.03 0.00 | -0.88 -0.88", "C1 | 0.00 -1.19 0.42 | 0.00 -0.19 0.07 | 0.44 0.00 | -0.08 -0.32", "C2 | -1.35 -1.48 -0.31 | -0.03 0.00 -0.02 | 0.04 0.00 | -2.03 -2.15", "C3 | 1.35 -1.47 -0.31 | 0.03 0.01 -0.02 | 0.04 0.00 | -2.03 -2.15", "C4 | 0.00 -0.70 1.91 | 0.00 0.02 0.03 | 0.04 0.00 | -2.04 -2.16", "Si1 | -1.81 2.24 0.32 | 0.01 -0.01 0.00 | 0.01 0.00 | 2.85 2.85", "Si2 | 1.81 2.25 0.32 | -0.01 -0.01 0.00 | 0.01 0.00 | 2.86 2.85", "Si3 | 0.00 1.19 -2.65 | 0.00 -0.01 0.02 | 0.00 0.00 | 2.85 2.85", "Si4 | 1.51 -3.29 0.23 | -0.05 0.04 0.02 | 0.04 0.00 | 2.86 2.86", "Si5 | 0.00 -2.43 2.72 | 0.00 0.02 -0.06 | 0.04 0.00 | 2.84 2.85", "Si6 | -1.52 -3.30 0.23 | 0.04 0.04 0.01 | 0.04 0.00 | 2.85 2.86", "C5 | 3.07 -4.14 -0.42 | -0.01 0.00 0.01 | 0.01 0.00 | -2.85 -2.85", "C6 | -3.07 -4.16 -0.42 | 0.01 0.00 0.01 | 0.01 0.00 | -2.85 -2.85", "C7 | 0.00 -2.39 4.62 | 0.00 -0.01 -0.01 | 0.01 0.00 | -2.85 -2.85"]}, "curves_in_HSE06": {"columns": "x | Q in u½Å | the cell's energy in eV above its own minimum, of C_Si–Cl_C(+2) | of C_Si–Cl_C(+1). Brackets mark a point that the curve leaves out, as one charge's electrons are changing their state there or before it, and a dash one that wasn't obtained.", "points": ["-2.10 | -2.32 | 2.613 | 3.399", "-1.58 | -1.74 | 1.418 | 2.192", "-1.05 | -1.16 | 0.611 | 1.318", "-0.50 | -0.56 | 0.137 | 0.698", "0.00 | 0.00 | 0.000 | 0.325", "0.25 | 0.28 | 0.034 | 0.192", "0.50 | 0.55 | 0.139 | 0.091", "0.75 | 0.83 | 0.319 | 0.024", "1.00 | 1.10 | 0.578 | 0.000", "1.61 | 1.78 | 1.570 | 0.184", "2.08 | 2.29 | 2.654 | 0.636", "2.54 | 2.80 | (3.925) | 1.421", "3.01 | 3.32 | – | 2.613"]}, "host_crystal": {"primitive_cell_Å": ["3.0779 0.0000 0.0000", "-1.5390 2.6655 0.0000", "0.0000 0.0000 10.0772"], "supercell_matrix": [[0, 4, 0], [2, -1, -1], [-5, -2, 0]], "nearest_image_Å": 12.3, "means_over_directions_in_r²SCAN": {"optical_permittivity": 6.64, "static_permittivity": 10.0, "mean_longitudinal_optical_phonon_meV": 121}, "masses_of_one_band_and_valley_in_HSE06": {"electron": {"density_of_states": 0.35, "harmonic_mean": 0.34}, "hole": {"density_of_states": 1.6, "harmonic_mean": 0.68}}}, "notes_on_the_results": {"notes_with_values_in_HSE06_unless_they_name_another_method": ["This C_Si–Cl_C(+2) lies 0.03 eV above the lowest that was found at that charge, which lies on the hexagonal site of Si and the quasi-cubic site of C. The level between the two charges' lowest states, which needs a change of site, is at 2.01 eV from the valence band's edge.", "In HSE06, DD-r²SCAN, HISS and r²SCAN the level stops moving along the line before it reaches the conduction band. An excited state, which an extended curve may follow, or other motions could still take it there, so this doesn't show that electrons are captured slowly."]}, "run_times": ["HSE06 relaxation and search for lower electronic states in our DFT code, 3 runs (160 atoms): 19 to 23 s each on one H100.", "HSE06 in our DFT code: both charges' relaxations, the points of both curves, and the searches for lower electronic states (160 atoms): 161 s on one H100.", "HSE06 relaxation of the perfect supercell, and band edges in the primitive cell, in our DFT code (160 atoms): 12 s on one H200.", "HSE06 electron–phonon couplings with the band edges in our DFT code (160 atoms): 108 s on one H100.", "DD-r²SCAN in our DFT code: both charges' relaxations, the points of both curves, and the searches for lower electronic states (160 atoms): 209 s on one H100.", "DD-r²SCAN relaxation of the perfect supercell, and band edges in the primitive cell, in our DFT code (160 atoms): 15 s on one H100.", "HISS in our DFT code: both charges' relaxations, the points of both curves, and the searches for lower electronic states (160 atoms): 235 s on one H100.", "HISS relaxation of the perfect supercell, and band edges in the primitive cell, in our DFT code (160 atoms): 33 s on one H200.", "r²SCAN in our DFT code: both charges' relaxations, the points of both curves, and the searches for lower electronic states (160 atoms): 946 s on 32 vCPUs (AMD EPYC 9755).", "r²SCAN relaxation of the perfect supercell, and band edges in the primitive cell, in our DFT code (160 atoms): 17 s on 32 vCPUs (AMD EPYC)."]}